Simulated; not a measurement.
{"formula": "Sr3AlSb3", "space_group": "Cmce", "property": "point defect", "of": {"defect": "Al on Sb's site", "site": ["Sb", "8f", 0, 0.2125, 0.3929]}, "method": {"name": "HSE06 supercell at one k-point, with the atoms held where r²SCAN+rVV10 left them after a search in PBEsol, and corrected for its size", "program": "VASP 6.6.1, with our DFT code for the band gap and the permittivities, and pydefect 0.10.1 for the correction", "known_error": "This sort of defect wasn't checked systematically, but donors' levels deeper than 0.1 eV were 0.3 eV from measured ones on average, and anion vacancies' 0.5 eV."}, "notes": ["Only the nearest neighbours are listed, so longer bonds may be left out.", "The remaining notes are on the crystal's structure and ground state.", "Without spin–orbit coupling, a narrow gap in r²SCAN+rVV10 of a compound of Sb, Te, Hg or Tl can be too wide as well as too narrow.", "With spin–orbit coupling a gap in r²SCAN+rVV10 is usually too narrow, so it needn't be nearer the real one than the gap without."], "caution": "The crystal's structure or ground state is in some doubt; see the notes after the results.", "values": {"host_band_gap_eV": 1.02, "stable_charges": [1, 0, -1], "transition_levels": [{"charges": "+1/0", "above_valence_band_eV": 0.16, "below_conduction_band_eV": 0.87}, {"charges": "0/-1", "above_valence_band_eV": 0.59, "below_conduction_band_eV": 0.44}]}, "structure": {"cell": {"a": 20.421, "b": 6.906, "c": 13.524}, "sites": [["Sr", "8f", 0, 0.1888, 0.1466], ["Sr", "16g", 0.1758, 0.1968, 0.8703], ["Al", "8d", 0.4138, 0, 0], ["Sb", "8f", 0, 0.2125, 0.3929], ["Sb", "16g", 0.1605, 0.2115, 0.6223]], "relaxed_in": "r²SCAN+rVV10", "starting_structure": "a calculated one from the Materials Project"}, "ground_state": {"method": "r²SCAN+rVV10", "program": "our DFT code", "energy_above_hull_meV_per_atom": 0, "magnetic_order": "none"}, "notes_on_the_results": {"notes": ["Charges from +2 to −2 were calculated, in a supercell of 56 atoms whose images lie 10.8 Å apart. There, at one k-point, VASP relaxed 17 defect structures with PBEsol, and then, with r²SCAN+rVV10, the best at each charge that the defect held. A relaxation stops, often at its first step in the second functional, once it is predicted to gain under 4 meV more in the first or 8 meV in the second, and that gain is counted. One that runs out of steps may have up to 50 meV left. The size correction (after Kumagai and Oba) uses a static permittivity of 15.0 to 16.7 by axis. Of two sites it is on the one that is lowest at a charge of −2, by 0.65 eV in PBEsol. Its other charges were started only there, and on another site its levels may differ.", "VASP then ran HSE06 on five of the defect's structures and on the perfect cell, with the atoms held. Those are the states that were stable in r²SCAN or might become so, and the hybrid hasn't tested any other charge. The valence-band top is the perfect cell's highest level, moved by r²SCAN's step from its k-point to the true top, and the gap of 1.0 eV is HSE06's by our DFT code. These values leave out spin–orbit coupling, which narrows the ground state's gap by 0.18 eV.", "As the Fermi level rises through the gap, the defect's charge goes from +1 to 0, then −1. (+1/0) lies 0.16 eV above the valence-band top and 0.87 eV below the conduction-band bottom. (0/−1) lies 0.59 eV above the valence-band top and 0.44 eV below the conduction-band bottom.", "Counting from the valence-band top, the study from r²SCAN+rVV10's energies, in the same gap, has (+1/0) at 0.18 eV; (0/−1) at 0.47 eV.", "At a charge of −1, with one unpaired electron and 35% of the atoms' spin on one Al, it has 2 Al at 2.61 Å and 6 Sr at 3.31 to 3.72 Å, where Sb had 2 Al at 2.71 Å and 6 Sr at 3.33 to 3.66 Å. At a charge of 0, it has 2 Al at 2.63 Å and 5 Sr at 3.33 to 3.64 Å, where Sb had 2 Al at 2.71 Å and 6 Sr at 3.33 to 3.66 Å. At a charge of +1, with one unpaired electron and 56% of the atoms' spin on one Al and two Sb, it has 2 Al at 2.67 Å and 5 Sr at 3.36 to 3.67 Å, where Sb had 2 Al at 2.71 Å and 6 Sr at 3.33 to 3.66 Å.", "The remaining notes are on the crystal's structure and ground state.", "The ground state's band edges weren't searched for again with spin–orbit coupling, so its gap with that may be too wide."]}, "run_times": {"this_property": ["Our DFT code, r²SCAN single point (28 atoms, 12 k-points): 20 s on 4 vCPUs (Intel Xeon).", "Our DFT code, r²SCAN single point (28 atoms, 48 k-points): 72 s on 16 vCPUs (Intel Xeon).", "Our DFT code, r²SCAN single point with band energies, 3 runs (28 atoms): from 20 s (45 k-points, bands at 4 k-points) to 64 s (45 k-points, bands at 49 k-points) on 16 vCPUs (Intel Xeon), summing to 1.9 min.", "Our DFT code, HSE06 single point (28 atoms, 6 k-points): 78 s on 32 vCPUs (Intel Xeon).", "Our DFT code, r²SCAN DFPT Γ-point phonons, permittivity and Born charges with their ground state (28 atoms, 45 k-points, 128-point k-mesh for the field's response in a reduced basis): 33 min on 32 vCPUs (Intel Xeon).", "pydefect, finite-size charge corrections, 21 runs: 2 to 3 s each on 4 vCPUs (AMD EPYC), summing to 48 s.", "Its runs, timed or not, include those on the perfect crystal, and the semilocal search for the defect's structures."]}}